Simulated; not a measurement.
{"formula": "NaCeSe4", "space_group": "P4/nbm", "property": "Bader charges", "method": {"name": "r²SCAN+rVV10, with Bader's analysis of the density", "program": "our DFT code", "known_error": "In our tests on over 100 crystals, our DFT code's and VASP's mean charges of an element differed by 0.01 e in the median, and by about 0.3 e at most, in perchlorates, where our DFT code's match a calculation with all the electrons."}, "notes": ["A Bader charge is not an oxidation state: in a salt it's usually smaller, and in an alloy it also counts how the atoms share the space.", "Our own script averages the atoms' charges, and gives any maximum of the density on a bond between two like atoms of a non-metal or metalloid to those atoms.", "The remaining notes are on the crystal's structure and ground state.", "r²SCAN leaves the 4f electron of trivalent Ce at the Fermi level, which can make an insulator a metal. A partly filled 4f shell has several states in r²SCAN, and a calculation can end in one that is up to 0.1 eV per atom above the lowest.", "Beside the open 4f shell of trivalent Ce, Eu or Yb, the gap in r²SCAN+rVV10 usually opens at the 4f levels, and was 4 to 8 times too narrow in our tests on five oxides.", "r²SCAN+rVV10 can choose the wrong magnetic order, or give one to a crystal that really has none."], "caution": "The crystal's structure or ground state is in some doubt; see the notes after the results.", "values": {"mean_charges_e": {"Na": 0.86, "Ce": 1.77, "Se": -0.66}, "mean_basin_volumes_Å3": {"Na": 9.7, "Ce": 20.2, "Se": 30.1}}, "structure": {"origin_choice": 2, "cell": {"a": 6.307, "c": 7.57}, "sites": [["Na", "2a", 0.25, 0.25, 0], ["Ce", "2b", 0.25, 0.25, 0.5], ["Se", "8m", 0.1156, 0.8844, 0.2592]], "relaxed_in": "r²SCAN+rVV10", "starting_structure": "a guess, made by putting other elements into another crystal's structure, and relaxing or resizing it with learned potentials"}, "ground_state": {"method": "r²SCAN+rVV10", "program": "our DFT code", "energy_above_hull_meV_per_atom": 20, "magnetic_order": "ferromagnetic", "kind_of_order_is_decided_in_this_method": false}, "notes_on_the_results": {"notes": ["The remaining notes are on the crystal's structure and ground state.", "The magnetic order is undecided, since the states that were compared may fill their orbitals differently.", "An earlier run with moments ended about 28 meV per atom below the ground state that is given, in a state of the electrons that the final runs didn't find again. So the crystal's energy is probably too high by about that, and the differences between its magnetic orders are in doubt."]}, "run_times": {"this_property": ["Our DFT code, r²SCAN+rVV10 single point with Bader charges (12 atoms, 288 k-points, spin-polarised): 71 s on 16 vCPUs (Intel Xeon)."]}}